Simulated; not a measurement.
{"formula": "Nd4GeO8", "space_group": "Pnma", "property": "effective masses", "method": {"name": "r²SCAN without spin–orbit coupling or phonons, as the bare bands' conductivity masses, averaged over each edge's carriers at 300 K", "program": "Our DFT code and BoltzTraP2 26.3.1", "known_error": "We have no test with 4f electrons in the core, and in our tests against HSE06 with spin–orbit coupling, r²SCAN's mean masses were 8% off for the electrons of 12 semiconductors and 13% off for the holes of nine, which were mostly too light."}, "notes": ["A carrier's mass is the harmonic mean over directions.", "The distance to the next band is the least at one k-point, among the states within 0.1 eV of the edge.", "Real 4f levels, which are left out, can lie within the gap, and then take the place of a band edge.", "Values are capped at 50 mₑ. A heavier mass is only rough, and the interpolation's noise can make it far too light.", "Coordinates of k are in the reciprocal axes of the conventional cell.", "The remaining notes are on the crystal's structure and ground state.", "A measured crystal that otherwise matches it is reported with a distortion to a lower symmetry, which the calculated one lacks.", "Nd is calculated as trivalent, with its 4f electrons held in the core, so their moment and levels are left out. Its PAW file is pslibrary's, regenerated with an added f projector that was set by agreement with VASP.", "The gap in r²SCAN is usually too narrow, but the 4f levels that are left out, above all Pr's and Tb's, can really lie inside a wide gap, and make the real one narrower still."], "values": {"electron_mass_mₑ": 0.52, "electron_masses_by_direction_mₑ": {"along c": 0.45, "along b": 0.56, "along a": 0.58}, "electron_density_of_states_mass_mₑ": 0.51, "effective_density_of_conduction_states_at_300_K_per_cm3": 9.2e+18, "conduction_bottom_at": "Γ", "distance_to_the_next_conduction_band_eV": 0.21, "hole_mass_mₑ": 2.3, "hole_masses_by_direction_mₑ": {"along c": 0.85, "along b": 7.6, "along a": "over 50"}, "hole_density_of_states_mass_mₑ": 7.0, "effective_density_of_valence_states_at_300_K_per_cm3": 4.7e+20, "valence_top_at": "near k = (0, 0.34, 0)", "distance_to_the_next_valence_band_eV": 0.0}, "structure": {"cell": {"a": 18.045, "b": 7.49, "c": 5.763}, "sites": [["Nd", "4c", 0.014, 0.25, 0.0189], ["Nd", "4c", 0.2181, 0.25, 0.0432], ["Nd", "8d", 0.1029, 0.009, 0.5225], ["Ge", "4c", 0.3083, 0.25, 0.5103], ["O", "4c", 0.1162, 0.25, 0.2712], ["O", "4c", 0.1259, 0.25, 0.7786], ["O", "4c", 0.3382, 0.25, 0.8021], ["O", "4c", 0.3826, 0.25, 0.3072], ["O", "8d", 0.006, 0.5193, 0.2585], ["O", "8d", 0.2446, 0.5615, 0.9299]], "relaxed_in": "r²SCAN", "starting_structure": "a measured one from the Crystallography Open Database"}, "ground_state": {"method": "r²SCAN", "program": "our DFT code", "energy_above_hull_meV_per_atom": 0, "magnetic_order_without_4f_moments": "none"}, "notes_on_the_results": {"notes": ["Holes, whose edge lies at a point near k = (0, 0.34, 0): 0.85 mₑ along c, 7.62 along b and 530 along a, with a harmonic mean of 2.30. Their density-of-states mass, with all bands and valleys, is 7.04 mₑ. At the edge's own wavevector, the next band lies 0.01 eV lower. Among the states within 0.1 eV of the edge, that vertical distance falls to zero.", "The remaining notes are on the crystal's structure and ground state.", "The crystal's relaxation began in space group Pmc2_1 with 52 atoms in the primitive cell, and ended within 0.03 Å of the higher symmetry of space group Pnma."]}, "run_times": {"this_property": ["Our DFT code, r²SCAN single point with band energies, 6 runs (52 atoms, 12 k-points): from 23 s (bands at 22 k-points) to 2.7 min (bands at 244 k-points) on 16 vCPUs (AMD EPYC), summing to 10 min.", "Our DFT code, r²SCAN single point with band energies (52 atoms, 12 k-points, bands at 1 k-point): 39 s on 4 vCPUs (AMD EPYC).", "BoltzTraP2, band interpolation and Boltzmann transport (52 atoms, 12 bands, 421 irreducible k-points): 8 s on 4 vCPUs (Intel Xeon).", "Together these used 2.8 vCPU-hours."]}}